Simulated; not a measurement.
{"formula": "Zn3GeF8", "space_group": "Cm", "property": "surface energy and band edges", "of": {"face": "(1 1 -1)", "terminations": ["2 F, with Ge at 0.29 Å beneath it as cut", "Zn, with F at 0.23 Å, F at 0.44 Å and F at 0.53 Å beneath it as cut"]}, "method": {"name": "r²SCAN on a slab", "program": "dft"}, "notes": ["The cut breaks 7.9 Zn–F (1.90 to 2.11 Å) and 2.0 Ge–F (2.11 Å) bonds per nm², for the two new faces together.", "The slab's two sides differ, so its energy and stress are their means, and any pair of numbers is in the order of the terminations.", "The slab is bare and stoichiometric. A learned potential (PET-OMat) chose its cut.", "The remaining notes are on the crystal's structure and ground state.", "The gap of a halide in r²SCAN is typically 25 to 35% too narrow, by our tests."], "caution": "Some of these results are doubtful; see the notes after them.", "structure": {"cell": {"a": 11.859, "b": 4.043, "c": 8.553, "beta": 116.78}, "sites": [["Zn", "2a", 0, 0, 0], ["Zn", "2a", 0.0907, 0, 0.4676], ["Zn", "2a", 0.2743, 0, 0.9261], ["Ge", "2a", 0.3608, 0, 0.4214], ["F", "2a", 0.0947, 0, 0.87], ["F", "2a", 0.1039, 0, 0.2546], ["F", "2a", 0.2372, 0, 0.6773], ["F", "2a", 0.3198, 0, 0.1887], ["F", "2a", 0.4666, 0, 0.9897], ["F", "2a", 0.5437, 0, 0.4758], ["F", "2a", 0.8172, 0, 0.9472], ["F", "2a", 0.9073, 0, 0.4063]], "relaxed_in": "r²SCAN", "starting_structure": "a calculated one from the Alexandria database", "slab": {"atoms": 60, "thickness_A": 18.1, "surface_cell": {"a": 6.26, "b": 8.17, "gamma": 99.2}}}, "values": {"mean_surface_energy_J_per_m2": null, "ionisation_energy_eV": null, "electron_affinity_eV": null}, "ground_state": {"method": "r²SCAN", "program": "dft", "energy_above_hull_meV_per_atom": 109, "magnetic_order": "none"}, "notes_on_the_results": {"notes": ["As cut, the slab has an electric field inside, from a polar cut or from charge that passes between its sides, and it wasn't relaxed. Another termination of this face needn't have one. Such a field tilts a slab's levels, and makes its energy depend on its thickness. So its figures are unreliable, and none is given as a value."], "on_the_method": {"known_error": "None applies, since it gives no value."}}, "run_times": {"this_property": ["The learned potential PET-OMat, first guess at the structure, which DFT may not use (12 atoms): 10 s on 4 vCPUs (AMD EPYC).", "The learned potential PET-OMat, screening and relaxations of candidate slabs, 5 runs (at most 128 atoms): from 78 s (1 face) to 6.0 min (13 faces) on 16 vCPUs (AMD EPYC), summing to 17 min.", "r²SCAN relaxation in a fixed cell, 2 runs (4 k-points, cell with vacuum): 31 s (72 atoms, 6 steps) and 50 s (108 atoms, 9 steps) on 16 vCPUs.", "r²SCAN single point, 16 runs: from 15 s (72 atoms, 4 k-points, cell with vacuum) to 7.0 min (72 atoms, 54 k-points, cell with vacuum) on 16 vCPUs, summing to 29 min.", "r²SCAN single point, 6 runs: from 17 s (12 atoms, 72 k-points) to 62 s (24 atoms, 54 k-points) on 4 vCPUs (Intel Xeon), summing to 3.0 min.", "r²SCAN single point with band energies (108 atoms, 6 k-points, bands at 17 k-points, cell with vacuum): 2.2 min on 16 vCPUs (Intel Xeon).", "r²SCAN single point with band energies, 2 runs (12 atoms, bands at 1 k-point): 10 s (45 k-points) and 12 s (30 k-points) on 4 vCPUs (Intel Xeon).", "HSE06 single point with band energies (12 atoms, 30 k-points, bands at 5 k-points): 10 s on 16 vCPUs (AMD EPYC).", "HSE06 single point (72 atoms, 4 k-points, cell with vacuum): 4.3 min on 16 vCPUs (Intel Xeon).", "Together these used 15 vCPU-hours.", "These runs were for 7 cuts of its faces together."]}}